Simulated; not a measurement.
{"step": "Ir(EtCp)(cod)* → Ir(cyclo[CCH2CH2CHCHCH2CH2CH])(EtCp)* + H*", "covered_by": "O*, 14 in the cell, or 7.7 a nm²", "abbreviations": {"EtCp": "ethylcyclopentadienyl, C7H9", "cod": "1,5-cyclooctadiene, C8H12"}, "face": "Ir(211)", "about": "Part of a network of reactions for the thermal atomic layer deposition of Ir on itself. The slab was cut from the crystal at rev-vdW-DF2's lattice (a = 3.859 Å), and is 8.5 Å thick, with its lowest 50% of atoms held. It has (111) terraces three atoms wide, between (100) steps. In rev-vdW-DF2's tests of this slab with Cl, CO and an adatom, a finer k-mesh than the energies' moved an energy of adsorption by up to 0.008 eV (0.4%), a wider cell (where the site was the same) by 0.009 eV (0.5%), and more held layers by 0.02 eV (1.2%), where the percentages are of those energies' mean size.", "method": "Plane-wave PAW DFT in our DFT code. rev-vdW-DF2 made the structures and vibrations, from starts that learned potentials proposed, and r²SCAN+rVV10, optB88-vdW and RPBE are single points on those structures. optB88-vdW is close kin to rev-vdW-DF2, so their agreement shows little. RPBE has no dispersion, so it binds large fragments too weakly, to the slab and to each other. A star marks what is adsorbed. Energies are electronic, with no zero-point energy unless they say so. PET-MAD ran with D3 dispersion. The slab is Ir120, with its lowest 60 atoms held, in a cell of 1.82 nm² by 27.5 Å, with a dipole correction. Its k-mesh is 2×2 shifted for structures and 2×2 shifted for energies, which are extrapolated from a Gaussian smearing of 0.2 eV. Each energy had a search for lower electronic states. rev-vdW-DF2's also tested for a magnet, and the other methods have spin only where it found one. In a bond or a structure the slab's atoms are marked (s) and the layer's (l), and z is from the slab's highest atom under the layer alone. Atoms count as bonded within 1.22 times the sum of their covalent radii plus 0.1 Å, and hollows of different stacking aren't told apart. Wavenumbers are with the slab held still, so by the reduced mass the stretch of a bond to one of its atoms is too low, by up to about half where that atom is much the lighter. The layer is held still too, so the stretch of a heavy atom's bond to one of its light atoms can be several times too low. The layer's copies are spectators, and whatever the equation names is added to them. Every structure has that same count, which stay whole on the slab but are arranged anew, and its energy is taken against the layer alone, as its own search arranged it, which needn't be the lowest way. What is added can squeeze the spectators into the rest of a small cell, which can cost more than on a wide face at this coverage. Only a metal atom that is added, bare or in a complex, may bond to spectators, and not if one of its ligands is their like. Any other bond to one counts as another species, and so as another step. Whether such a layer would form, or last at a process's temperature, isn't tested here. Each reactant and product is at its lowest found, in a cell of its own with the whole layer. But Ir(EtCp)(cod)* was sought by landing the free molecule, so a lower form may lie behind a barrier. A path may pass through such a form, and the values still count from the given one.", "the_layer_alone_in_rev-vdW-DF2": {"copies_by_their_bonds": {"O to 2 Ir": 10, "O to 3 Ir": 4}}, "search": "The learned potential PET-MAD began 18 scans and 40 guesses with the bonds half made, tried tops in 80 further arrangements of the spectators, and refined the lowest. A further search put DFT's top on the clean face among the spectators. DFT tried only the lowest few paths, and a lower one may exist. Moves between sites, of the spectators too, are taken to be faster than the step.", "known_errors": ["Against 15 barriers of small molecules on Ru, Rh, Ir and NiAl, derived from measurements (three are those of functionals that match molecular beams, one of them RPBE), the mean absolute error was 0.41 eV (46% of the mean size) in rev-vdW-DF2, 0.50 (55%) in r²SCAN+rVV10, 0.35 (39%) in optB88-vdW and 0.16 (18%) in RPBE. On average rev-vdW-DF2 put the 7 from the gas 0.56 eV (77%) too low, the 5 splittings on the surface 0.29 eV (31%) too low and the 3 recombinations 0.28 eV (22%) too high. In rev-vdW-DF2, 29 differences between them of over 0.2 eV (0.87 on average) were 58% off, and 86% had the right sign. So rev-vdW-DF2 missed our pass mark (0.2 eV and 25%, with differences under 50% off and 85% right in sign). RPBE met it. Trends between faces are barely tested. No measured case had a halogen, a precursor or a large ligand, or was on Mo or a silicide.", "In all 26 whole reactions that were checked against tabulated enthalpies (of metal halides, carbonyls and RuO₄), all four methods put the way from the gaseous precursor to the film too far uphill, by a mean 1.6 to 1.9 eV a molecule (47% to 57% of the mean size). Their spread doesn't show this error, and how it's shared among the steps is unknown.", "That check is of clean faces. Among spectators only two values were checked, water's binding among O on Ru and CO's barrier to burning among O on Rh (with 0.44 of a layer, against the measured 0.5), and the mean absolute error was 0.18 eV (20% of the mean size) in rev-vdW-DF2, 0.33 (37%) in r²SCAN+rVV10, 0.18 (21%) in optB88-vdW and 0.27 (30%) in RPBE. These are too few for a pass.", "A lower arrangement may exist. A fragment that is no step's reactant has seldom had such a start.", "Of 161 random states and tops on covered faces, a search twice as long from another seed found one lower by over 0.1 eV for 29 (18%), by 1.12 eV at most, and only a higher one for 25. It found one for 1 of the 2 that had none.", "In 14 random cases with no spin in the narrower cells, VASP's r²SCAN+rVV10 gave the saddles' heights over their two ends within 0.008 eV of this program's on average (1.0% of their mean size), and 0.04 eV at worst."], "outcome": "The top is a saddle that was converged on DFT's forces, with a negative curvature along its mode. DFT relaxations from its two sides gave the structures before and after it. Those could stop at 0.05 eV/Å, so either may be a shelf and no true minimum.", "top_above_the_reactants_eV": {"covered": {"rev-vdW-DF2": 2.09, "r²SCAN+rVV10": 1.89, "optB88-vdW": 2.25, "RPBE": 2.78, "range": "0.89 eV, 40% of their mean size (0.36 eV without RPBE)"}, "clean": {"rev-vdW-DF2": 0.26, "r²SCAN+rVV10": 0.27, "optB88-vdW": 0.3, "RPBE": -0.08}}, "top_above_the_free_molecule_eV": {"covered": {"rev-vdW-DF2": -0.24, "r²SCAN+rVV10": -0.84, "optB88-vdW": -0.35, "RPBE": 2.4, "range": "3.24 eV, 338% of their mean size (0.60 eV without RPBE)", "signs": "differ, but only by RPBE's"}, "clean": {"rev-vdW-DF2": -4.09, "r²SCAN+rVV10": -4.87, "optB88-vdW": -3.86, "RPBE": -0.7}}, "rise_of_the_top_from_the_clean_face_eV": {"rev-vdW-DF2": 3.85, "r²SCAN+rVV10": 4.03, "optB88-vdW": 3.5, "RPBE": 3.1, "range": "0.93 eV, 26% of their mean size (0.53 eV without RPBE)", "signs": "agree"}, "rates": {"about": "By transition-state theory, at kT/h over the highest in free energy of the top and the two sides, with no tunnelling, diffusion or count of equivalent paths. Where two fragments meet, a constant is per site, and is to be multiplied by both coverages. The adsorbate's atoms vibrate harmonically on a rigid slab, with imaginary modes and those under 50 cm⁻¹ raised to that, which understates the entropy of what is loosely bound. They leave out the layer's own vibrations and the entropy of its arrangements. The products apart have no energy here, so no rise to them is counted.", "°C": [200, 300, 400], "forward": {"rev-vdW-DF2_zero_point_change_to_the_top_eV": -0.22, "rev-vdW-DF2_prefactor_over_the_top_at_300_°C_per_s": "1.2e+13", "log10_rate_constant_per_s": {"rev-vdW-DF2": [-6.9, -3.4, -0.8], "r²SCAN+rVV10": [-4.8, -1.6, 0.7], "optB88-vdW": [-8.7, -4.8, -2.1], "RPBE": [-14.3, -9.4, -6.0], "range": [9.5, 7.8, 6.7], "range_without_RPBE": [3.9, 3.2, 2.8]}}, "from_the_gas": {"about": "Of an ideal gas that is trapped at every collision, and then either leaves or takes this step, on 15 sites a nm². It assumes a free way to where the path begins, which may be a ready hole in the layer, so the real chance may be orders of magnitude lower.", "collisions_per_site_and_s_at_10_Pa": [4100.0, 3700.0, 3400.0], "log10_chance_per_collision_if_the_way_in_is_free": {"rev-vdW-DF2": [-1.4, -2.0, -2.3], "r²SCAN+rVV10": [0.0, 0.0, 0.0], "optB88-vdW": [-0.4, -1.0, -1.5], "RPBE": [-29.6, -25.2, -22.1], "range": [29.6, 25.2, 22.1], "range_without_RPBE": [1.4, 2.0, 2.3]}}}, "in_rev-vdW-DF2": {"apart": {"Ir(EtCp)(cod)*": "C to 1 Ir"}, "along_the_path": {"before": {"eV_against_the_top_on_the_structures_mesh": -0.55, "parting_C20–H21_Å": 1.28, "bonded": "C to 1 Ir"}, "top": {"eV_against_the_top_on_the_structures_mesh": 0.0, "parting_C20–H21_Å": 1.59, "bonded": "C to 1 Ir; H to 1 Ir"}, "after": {"eV_against_the_top_on_the_structures_mesh": -1.42, "parting_C20–H21_Å": 2.8, "bonded": "Ir to 1 Ir; C to 2 Ir; H to 2 Ir"}}, "at_the_top": {"bonds_to_the_slab_Å": {"C20–Ir(s)": [2.16], "H21–Ir(s)": [1.67]}, "own_bonds_Å": {"C2–C6": 1.53, "Ir1–C9": 2.27, "C6–C9": 1.49, "Ir1–C10": 2.25, "C9–C10": 1.44, "Ir1–C12": 2.31, "C10–C12": 1.43, "Ir1–C14": 2.27, "C12–C14": 1.42, "Ir1–C16": 2.2, "C9–C16": 1.44, "C14–C16": 1.44, "Ir1–C18": 2.17, "Ir1–C20": 2.15, "C18–C20": 1.45, "C20–C22": 1.52, "C22–C25": 1.54, "Ir1–C28": 2.15, "C25–C28": 1.52, "Ir1–C30": 2.14, "C28–C30": 1.43, "C30–C32": 1.51, "C18–C35": 1.52, "C32–C35": 1.54}, "bader_charge_e": 0.56, "bader_charges_e": {"Ir1": 0.55, "C2": 0.03, "C6": 0.06, "C9": -0.05, "C10": -0.11, "C12": -0.05, "C14": -0.08, "C16": -0.11, "C18": -0.16, "C20": -0.23, "C22": 0.06, "C25": 0.05, "C28": -0.08, "C30": -0.08, "C32": 0.06, "C35": 0.05}, "work_function_eV": {"the_layer_alone": 6.82, "with_it": 5.0}, "wavenumbers_cm-1": "845i 22 32 40 54 63 71 86 114 119 144 164 177 191 215 240 247 269 285 311 322 345 372 374 417 441 482 491 521 555 566 572 629 679 684 761 762 791 800 811 815 824 837 843 864 876 889 895 903 950 970 980 993 1000 1004 1033 1041 1048 1049 1054 1071 1147 1150 1171 1186 1196 1207 1208 1215 1243 1269 1286 1292 1302 1316 1320 1333 1349 1360 1374 1377 1404 1413 1416 1432 1438 1438 1448 1454 1461 1731 2684 2894 2901 2917 2925 2943 2951 2961 2970 2982 3000 3005 3009 3013 3019 3034 3089 3132 3139 3152", "to_the_nearest_spectators_Å": ["H36–O(l) 2.15", "H13–O(l) 2.65", "H23–O(l) 2.79"], "structure_Å": "Ir1 0.00 0.00 3.46; C2 0.00 -3.92 3.63; H3 0.17 -4.93 3.24; H4 0.96 -3.39 3.62; H5 -0.33 -4.02 4.68; C6 -1.04 -3.19 2.78; H7 -1.99 -3.76 2.77; H8 -0.71 -3.17 1.73; C9 -1.36 -1.80 3.21; C10 -1.81 -0.74 2.35; H11 -1.90 -0.81 1.26; C12 -2.26 0.37 3.14; H13 -2.68 1.30 2.75; C14 -2.02 0.05 4.50; H15 -2.22 0.69 5.35; C16 -1.43 -1.27 4.55; H17 -1.16 -1.80 5.46; C18 1.05 1.60 2.46; H19 0.18 2.04 1.90; C20 1.60 0.32 2.07; H21 1.00 -0.94 1.28; C22 2.97 -0.14 2.55; H23 3.14 -1.15 2.17; H24 3.76 0.49 2.10; C25 3.07 -0.16 4.09; H26 3.68 -1.02 4.39; H27 3.59 0.74 4.45; C28 1.70 -0.25 4.75; H29 1.56 -1.14 5.37; C30 0.96 0.91 5.14; H31 0.33 0.82 6.02; C32 1.39 2.33 4.83; H33 0.53 2.99 5.06; H34 2.20 2.64 5.52; C35 1.82 2.55 3.37; H36 1.61 3.59 3.07; H37 2.90 2.41 3.23; Ir(s) 1.32 0.01 -0.05; O(l) 1.31 4.19 1.04; O(l) -2.31 1.99 0.22; O(l) 2.52 -3.74 1.32"}}, "notes": ["Ir(EtCp)(cod)* is bound differently on the clean face (Ir to 5 Ir; C to 1 Ir (×5)), so the two faces' values are of unlike states.", "The two faces' tops are bound in unlike ways, so their difference includes a change of path.", "Where a top lies below the reactants or the products, the barrier is only the rise to the higher of those."], "doubts": ["The barrier to getting through the layer from the gas has no estimate here, and may be what limits this step."], "notes_on_the_results": {"doubts": ["Ir(EtCp)(cod)* on the clean face has a ring that lies on the slab, and holds its Ir by only one carbon, so it's well on the way to splitting."]}, "run_times": ["a search for a fragment's layers with the learned potential PET-MAD (158 atoms): 4,424 s on 16 vCPUs (AMD EPYC).", "anneals by molecular dynamics, and relaxations with a learned potential, and not DFT (134 atoms): 85 s on one shared H100.", "relaxations with a learned potential, and not DFT (134 atoms): 1 s on one shared H100.", "rev-vdW-DF2 relaxation of a slab in our DFT code, 4 runs (134 atoms): 183 to 268 s each on 16 vCPUs (AMD EPYC, Intel Xeon).", "rev-vdW-DF2 single point on a slab in our DFT code, with a search for lower electronic states, 4 runs (134 to 171 atoms): 111 to 1,266 s each on 16 vCPUs (AMD EPYC, Intel Xeon).", "a search for a fragment's poses with the learned potential PET-MAD (157 atoms): 911 s on 16 vCPUs (AMD EPYC).", "a search for a step's saddles with the learned potential PET-MAD, 3 runs (157 to 171 atoms): 801 to 5,225 s each on 16 vCPUs (AMD EPYC, Intel Xeon).", "a search for a fragment's poses among spectators with the learned potential PET-MAD (171 atoms): 854 s on 16 vCPUs (AMD EPYC).", "rev-vdW-DF2 search for a saddle and its ends in our DFT code, with the learned potential PET-MAD choosing the steps (171 atoms): 7,715 s on 16 vCPUs (Intel Xeon).", "r²SCAN+rVV10 single point on a slab in our DFT code, with a search for lower electronic states, 2 runs (134 to 171 atoms): 823 to 1,098 s each on 16 vCPUs (Intel Xeon).", "optB88-vdW single point on a slab in our DFT code, with a search for lower electronic states, 2 runs (134 to 171 atoms): 107 to 332 s each on 16 vCPUs (AMD EPYC, Intel Xeon).", "RPBE single point on a slab in our DFT code, with a search for lower electronic states, 2 runs (134 to 171 atoms): 87 to 224 s each on 16 vCPUs (AMD EPYC, Intel Xeon).", "rev-vdW-DF2 force constants of an adsorbate by finite differences in our DFT code, 7 runs (171 atoms): 1,552 to 4,065 s each on 16 vCPUs (AMD EPYC, Intel Xeon)."]}